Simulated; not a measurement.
{"formula": "Bi3InMo2O12", "space_group": "C2/c", "property": "point defect", "of": {"defect": "In vacancy"}, "method": {"name": "r²SCAN supercell at one k-point, searched from several starting structures in PBEsol, corrected for its size, and set against HSE06's band edges", "program": "VASP 6.6.1, with our DFT code for the band edges and the permittivity, and pydefect 0.10.1 for the correction"}, "notes": ["Charges from +3 to −3 were calculated, in a supercell of 72 atoms whose images lie 10.6 Å apart. There, at one mean-value k-point, away from Γ, VASP relaxed 59 defect structures with PBEsol, and then, with r²SCAN, the best at each charge that the defect held. A relaxation stops, often at its first step in the second functional, once it is predicted to gain under 4 meV more in the first or 8 meV in the second, and that gain is counted. One that runs out of steps may have up to 50 meV left. The size correction (after Kumagai and Oba) uses a static permittivity of 21 to 27 by axis.", "At a charge of −1 or above, the vacancy's holes can bond the anions around it in many ways. So further starting structures brought those anions together, or moved one towards the empty site. The most promising new structures, if any, were also relaxed in r²SCAN, and count where it finds them clearly lower. A still lower one isn't ruled out.", "The remaining notes are on the crystal's structure and ground state.", "With spin–orbit coupling a gap in r²SCAN is usually too narrow, so it needn't be nearer the real one than the gap without."], "caution": "Some of these results are doubtful; see the notes after them.", "structure": {"cell": {"a": 17.058, "b": 11.62, "c": 5.37, "beta": 104.87}, "sites": [["Bi", "4e", 0, 0.1601, 0.25], ["Bi", "8f", 0.1563, 0.3822, 0.4352], ["In", "4e", 0, 0.5937, 0.25], ["Mo", "8f", 0.1683, 0.1276, 0.9274], ["O", "8f", 0.0516, 0.2921, 0.5255], ["O", "8f", 0.0854, 0.477, 0.0869], ["O", "8f", 0.0957, 0.0428, 0.7197], ["O", "8f", 0.1159, 0.2146, 0.118], ["O", "8f", 0.2163, 0.2126, 0.7381], ["O", "8f", 0.2466, 0.045, 0.1326]], "relaxed_in": "r²SCAN", "starting_structure": "a guess, made by putting other elements into another crystal's structure, and relaxing or resizing it with learned potentials"}, "values": {"host_band_gap_eV": 3.96, "stable_charges": [2, 1, -3], "further_charges_may_be_stable": true, "transition_levels": [{"charges": "+2/+1", "above_valence_band_eV": 0.75, "below_conduction_band_eV": 3.21}, {"charges": "+1/-3", "above_valence_band_eV": 1.58, "below_conduction_band_eV": 2.38}], "formation_energy_with_fermi_level_at_valence_band_top_eV": {"+2": 1.55, "+1": 2.3, "0": 4.42, "-1": 6.01, "-3": 8.6}, "formation_energy_with_fermi_level_in_mid_gap_eV": 2.67, "growth_for_these_energies": {"favours_the_defect": "most", "chemical_potentials_from_elements_at_0_K_eV": {"In": -3.37}, "in_equilibrium_with": ["O₂ gas at 1000 K and 1 bar", "solid Bi₂MoO₆ from the Materials Project", "solid Bi₂Mo₂O₉ from the Materials Project"]}, "opposite_growth": {"chemical_potentials_from_elements_at_0_K_eV": {"In": -1.05}, "in_equilibrium_with": ["elemental Bi", "solid In₂O₃ from the Materials Project", "solid MoO₂ from the Materials Project"], "adds_to_formation_energy_eV": 2.32}, "unpaired_electrons": {"+2": 1, "+1": 2, "-3": 0}}, "ground_state": {"method": "r²SCAN", "program": "our DFT code", "energy_above_hull_meV_per_atom": 0, "magnetic_order": "none"}, "notes_on_the_results": {"notes": ["Aligned by the mean electrostatic potential, HSE06's valence-band top lies 0.49 eV below r²SCAN's, and its conduction-band bottom 0.29 eV above r²SCAN's, whose gap is 3.18 eV with the supercell's settings. These values leave out spin–orbit coupling, which narrows the ground state's gap by 0.15 eV. Unless it is said below, a deep level stays put while those edges move, so its depth changes by that edge's shift.", "The level (+1/−3) takes more than one electron at once (negative U), and there the charge 0 lies 0.54 eV higher, −1 lies 0.56 eV higher and −2 lies 0.32 eV higher with its hole self-trapped (and its self-interaction taken out).", "At a charge of −3, its 6 nearest O (at first 2.13 to 2.32 Å away) move by 0.1 to 0.4 Å outwards. At a charge of +1, with two unpaired electrons and 97% of the atoms' spin on two O, one O atom nearby moves 1.1 Å towards the site, and then has 1 O at 1.22 Å, while one other O atom moves 1.0 Å towards the site. At a charge of +2, with one unpaired electron and 85% of the atoms' spin on three O, one O atom nearby moves 2.4 Å, into the empty site, and then has 2 O at 1.37 Å.", "At a charge of −1 it or the atoms near it can rearrange, but the best such structure that was found misses being stable by 0.56 eV where it comes nearest: one O atom nearby moves 1.2 Å, and then has 1 O at 1.44 Å, while one other O atom moves 0.7 Å.", "The following capture's numbers are only for information, and aren't settled, since one of its two states is never stable. At a charge of −2 the defect can capture an electron from the conduction-band bottom, which frees 2.70 eV. The atoms then move, by 4.2 amu^½ Å in mass-weighted distance, and give 1.00 eV to phonons, so the emission peaks at 1.70 eV. Of that relaxation, 0.33 eV is the correction for the cell's size, mostly for the ions' polarisation beyond it. The motion and its forces are only those within the cell. By the forces that set off that motion, the phonons' mean energy is 43 meV, and so the Huang–Rhys factor is 23. That makes the band 0.49 eV wide at half its height in the cold, and 0.59 eV at 300 K. The two states' parabolas cross 0.72 eV up, which is the classical barrier to capture without light. Any error in HSE06's gap passes into these energies. This capture is at the level (−2/−3), 1.26 eV above the valence-band top and 2.70 eV below the conduction-band bottom. That isn't among the levels above, since the state at a charge of −2 misses being stable by 0.32 eV where it comes nearest. In that state the hole traps itself. 79% of its orbital is on one O. The O's 2 bonds to Bi, of 2.08 to 2.13 Å, lengthen by 0.14 Å.", "These further numbers aren't settled. A state at a charge of +3 isn't counted, since this method can't put a further, loosely held hole on the same footing as the trapped first one. If it is counted, then by r²SCAN's own states, at +3, +2, +1, 0, −1, −2 and −3, without the trapped one, (+3/+2) lies 0.40 eV above the valence-band top.", "With the Fermi level at the valence-band top, Bi on In's site and a distant vacancy of Bi together cost 0.8 eV less, so there this vacancy may turn into such a pair. With the Fermi level at the valence-band top, Mo on In's site and a distant vacancy of Mo together cost 2.4 eV less, so there this vacancy may turn into such a pair.", "With the Fermi level at the valence-band top, the formation energy is 7.35 eV at a charge of −2. By these runs that charge is never stable.", "O₂ is taken as no richer than at 1000 K and 1 bar, and all else is at 0 K. With the Fermi level less than 1.09 eV below the conduction-band bottom its energy is below zero, so it would form until it had pushed the Fermi level back.", "The size correction reaches 1.6 eV, so the energy at a charge of −3 is less sure. Each charge's spin was chosen at a k-point that splits degenerate levels, and in PBEsol unless another came close there, so a higher one may be the true one. Only the nearest neighbours are listed, so longer bonds may be left out. In such a compound of Bi and Mo, HSE06's gap may be too wide as well as too narrow, and the levels' depths err with it. The edges' error also passes into the formation energies of charged states, and of those with a shallow or localised carrier.", "The remaining notes are on the crystal's structure and ground state.", "The ground state's band edges weren't searched for again with spin–orbit coupling, so its gap with that may be too wide.", "Without spin–orbit coupling, a wide gap in r²SCAN of an oxide of Bi is typically within about 10% of the measured edge of absorption."], "on_the_method": {"known_error": "This sort of defect wasn't checked systematically, but donors' levels deeper than 0.1 eV were 0.4 eV from measured ones on average, and anion vacancies' 0.6 eV; formation energies were 0.5 eV off for Schottky and Frenkel pairs, nearly all in halides, and a like calculation of neutral oxygen vacancies was 0.8 eV off."}}, "run_times": {"this_property": ["Our DFT code, r²SCAN single point (36 atoms, 24 k-points): 15 s on 4 vCPUs (AMD EPYC).", "Our DFT code, r²SCAN single point (36 atoms, 105 k-points): 13 s on 16 vCPUs (AMD EPYC).", "Our DFT code, HSE06 single point with band energies (36 atoms, 12 k-points, bands at 4 k-points): 4.5 min on 16 vCPUs (Intel Xeon).", "Our DFT code, r²SCAN single point with band energies (36 atoms, 45 k-points, bands at 4 k-points): 21 s on 16 vCPUs (Intel Xeon).", "Our DFT code, r²SCAN DFPT Γ-point phonons, permittivity and Born charges with their ground state (36 atoms, 24 k-points, further k-points of its own for the field's response): 4.0 min on 16 vCPUs (Intel Xeon).", "pydefect, finite-size charge corrections, 76 runs: 2 to 4 s each on 4 vCPUs, summing to 3.5 min.", "Its runs, timed or not, include those on the perfect crystal, and any on an element, but not those behind its hull of competing phases."]}}